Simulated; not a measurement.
{"formula": "Ba2Sr3Si4", "space_group": "P2_1/c", "property": "Bader charges", "method": {"name": "r²SCAN, with Bader's analysis of the density", "program": "our DFT code", "known_error": "In our tests on over 100 crystals, our DFT code's and VASP's mean charges of an element differed by 0.01 e in the median, and by about 0.3 e at most, in perchlorates, where our DFT code's match a calculation with all the electrons."}, "notes": ["Sites are numbered by element in the order of the structure's list, and are given only where an element's atoms differ by 0.05 e or more.", "A Bader charge is not an oxidation state: in a salt it's usually smaller, and in an alloy it also counts how the atoms share the space.", "Our own script averages the atoms' charges, and gives any maximum of the density on a bond between two like atoms of a non-metal or metalloid to those atoms.", "Electrons between the atoms, as in an electride, count as an atom's unless the density has a maximum there."], "caution": "The crystal's structure or ground state is in some doubt; see the notes after the results.", "values": {"mean_charges_e": {"Ba": 1.17, "Sr": 1.31, "Si": -1.57}, "charges_of_unlike_sites_e": {"Si1": -1.6, "Si2": -1.53}, "mean_basin_volumes_Å3": {"Ba": 31.7, "Sr": 22.1, "Si": 40.9}}, "structure": {"cell": {"a": 8.716, "b": 8.439, "c": 8.197, "beta": 103.44}, "sites": [["Ba", "4e", 0.2985, 0.1779, 0.4018], ["Sr", "2a", 0, 0, 0], ["Sr", "4e", 0.2601, 0.6805, 0.2439], ["Si", "4e", 0.0022, 0.6017, 0.8981], ["Si", "4e", 0.4264, 0.5261, 0.6002]], "relaxed_in": "r²SCAN", "starting_structure": "a calculated one from the Alexandria database"}, "ground_state": {"method": "r²SCAN", "program": "our DFT code", "energy_above_hull_meV_per_atom": 27, "magnetic_order": "ferromagnetic", "kind_of_order_is_decided_in_this_method": false}, "notes_on_the_results": {"notes": ["The remaining notes are on the crystal's structure and ground state.", "DFT often gives a metal weak moments that the real one lacks, so this one's may not be real."]}, "run_times": {"this_property": ["Our DFT code, r²SCAN single point with Bader charges (18 atoms, 150 k-points, spin-polarised): 80 s on 16 vCPUs (AMD EPYC)."]}}